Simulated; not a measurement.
{"formula": "CaCN2", "space_group": "P2_1/c", "property": "relaxed structure and formation energy", "method": {"name": "r²SCAN", "program": "dft", "known_error": "On compounds other than oxides and halides in our tests, it missed measured formation enthalpies by 0.06 eV per atom and volumes by 1.6% on average. Its competing phases and elements may have used any of our builds. Put on one zero, their energies agreed within 0.13 meV per atom in nine of ten, but about one magnetic run in fifty ended in another state."}, "notes": ["A learned potential took the relaxation's first steps, and DFT finished it. No distortion of lower symmetry was looked for, except any that an order of spins or orbitals brings, so the crystal may be unstable against one.", "The hull is built from a list of measured and predicted phases of these elements, in the same method. Most of those were relaxed by a learned potential and then loosely by DFT, which in a few left the potential's cell as it was.", "A label such as N1 counts that element's sites, in the structure's order.", "The formation energy is relative to fcc Ca, graphite and N₂ molecules.", "The gap in r²SCAN is typically 20 to 30% too narrow, by our tests."], "values": {"formation_energy_eV_per_atom": -0.958, "energy_above_hull_meV_per_atom": 67, "cohesive_energy_eV_per_atom": 5.78, "band_gap_eV": 4.49, "gap_is_direct": false, "least_direct_gap_eV": 4.52, "density_g_per_cm3": 2.36, "volume_Å3_per_atom": 14.06, "magnetic_order": "none", "dimensions_of_bonding": 3, "is_polar": false, "nearest_neighbours_Å": {"C–N": 1.23, "Ca–N": 2.4}, "neighbours": {"Ca": "6 N at 2.40 to 2.60 Å", "C": "2 N at 1.23 Å (179° apart)", "N1": "1 C at 1.23 Å and 3 Ca (1 at 2.40, 1 at 2.44 and 1 at 2.52 Å)", "N2": "1 C at 1.23 Å and 3 Ca (1 at 2.44, 1 at 2.51 and 1 at 2.60 Å)"}, "shortest_distances_of_other_pairs_Å": {"Ca–Ca": 3.61}, "lowest_mixture_of_other_formulas": [{"formula": "Ca4(CN2)N2", "space_group": "Pnma", "share_of_atoms": 0.562, "formation_energy_eV_per_atom": -1.01, "structure_is_from": "the Materials Project"}, {"formula": "N2", "space_group": "Pa-3", "share_of_atoms": 0.25, "formation_energy_eV_per_atom": -0.016, "structure_is_from": "the Materials Project"}, {"formula": "C", "share_of_atoms": 0.188}], "energy_above_that_mixture_meV_per_atom": -385}, "measured": ["Measured on CaCN2 (R-3m): density 2.29 g/cm³ (given as specific gravity).", "Measured on CaCN2 (hexagonal, R-3m): density 2.29 g/cm³ (298 K).", "Measured on CaCN2 (trigonal, R-3m): density 2.29 g/cm³ (293 K).", "Measured on CaCN2 (F5_1, R-3m): formation enthalpy -350.6 kJ/mol (298 K).", "Measured on CaCN2 (R-3m): formation enthalpy -351 kJ/mol (at 298 K).", "Measured on CaCN2 (R-3m): formation enthalpy -0.911 eV/atom (298 K).", "Measured on CaCN2 (R-3m): volume 14.54 Å³/atom (diffraction)."], "structure": {"cell": {"a": 6.183, "b": 6.081, "c": 6.698, "beta": 116.68}, "sites": [["Ca", "4e", 0.2347, 0.1388, 0.2638], ["C", "4e", 0.2211, 0.6399, 0.1522], ["N", "4e", 0.0702, 0.7193, 0.6319], ["N", "4e", 0.3701, 0.0025, 0.6704]], "relaxed_in": "r²SCAN", "before_relaxation": {"source": "a calculated one from the Alexandria database", "space_group": "P2_1/c", "cell": {"a": 6.204, "b": 6.13, "c": 6.797, "beta": 116.22}, "sites": [["Ca", "4e", 0.2338, 0.1374, 0.2615], ["C", "4e", 0.2196, 0.6399, 0.1497], ["N", "4e", 0.0688, 0.7188, 0.6306], ["N", "4e", 0.3682, 0.003, 0.667]]}}, "notes_on_the_results": {"notes": ["Through its 6 N, Ca shares edges with 4 Ca, and corners with 4 Ca (Ca–N–Ca 118 to 133°). That count leaves out C.", "The crystal lies 67 meV per atom above another structure of this formula, a measured one (COD 1539973) in space group R-3m. That structure has a formation energy of −1.025 eV per atom and 14.5 Å³ per atom, and is listed with 4 atoms in its primitive cell. On its own mesh of k-points, that structure's gap is 4.0 eV in r²SCAN.", "No moments survive from a start with parallel spins.", "The band gap is indirect, from a point near k = (0.5, 0.46, 0) to a point near k = (0.36, 0.33, 0.06). At their nearest, the two edges' k-points lie 0.19 Å⁻¹ apart. The least direct gap lies at a point near k = (0.5, 0.4, 0). Here k is in the reciprocal axes of the conventional cell."]}, "run_times": {"relaxation_and_ground_state": ["The learned potential PET-MAD, first guess at the structure, which DFT may not use (16 atoms): 17 s on 4 vCPUs (AMD EPYC).", "r²SCAN single point (16 atoms, 48 k-points, spin-polarised): 16 s on 4 vCPUs (Intel Xeon).", "r²SCAN single point (16 atoms, 180 k-points): 19 s on 16 vCPUs (Intel Xeon).", "r²SCAN relaxation (16 atoms, 48 k-points, 6 steps): 7 s on 16 vCPUs (Intel Xeon).", "r²SCAN single point with band energies, 2 runs (16 atoms, 48 k-points): 10 s (bands at 59 k-points) and 11 s (bands at 115 k-points) on 16 vCPUs (Intel Xeon).", "r²SCAN single point with band energies (16 atoms, 48 k-points, bands at 44 k-points): 15 s on 4 vCPUs (Intel Xeon).", "Together these used 16 vCPU-minutes."]}}